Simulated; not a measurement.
{"formula": "SrRuO3", "space_group": "R-3c", "property": "dilute substitutional solute", "of": {"solute": "Al"}, "method": {"name": "r²SCAN supercell, relaxed in a fixed cell and corrected for its strain", "program": "dft", "known_error": "In pure non-magnetic metals, plain r²SCAN missed 22 measured heats of solution by 0.13 eV on average and up to 0.5, 32 changes of volume by 0.6 Å³ and up to 3.8, with transition metals' the worst, and 18 bindings with a vacancy by 0.07 eV and up to 0.2, and all three heats at saturation were 0.3 to 0.7 eV too high; no compound was checked; no magnet was checked in this functional."}, "notes": ["One atom of Al took the place of one of Ru or Sr or O in a ferromagnetic supercell of 60 atoms that repeats every 9.5 Å, and the atoms were relaxed in the fixed cell. Each of three unlike sites was calculated.", "The remaining notes are on the crystal's structure and ground state.", "Without a U, r²SCAN can turn an insulating oxide or halide with moments into a metal.", "r²SCAN can give a metal moments that are too large, or that the real one lacks, and can choose the wrong order."], "caution": "The crystal's structure or ground state is in some doubt; see the notes after the results.", "structure": {"cell": {"a": 5.598, "c": 13.414}, "sites": [["Sr", "6a", 0, 0, 0.25], ["Ru", "6b", 0, 0, 0], ["O", "18e", 0.447, 0, 0.25]], "relaxed_in": "r²SCAN", "starting_structure": "a calculated one from the Open Quantum Materials Database"}, "values": {"replaces": "Ru", "heat_of_solution_from_its_element_eV": -6.74, "chemical_potential_of_the_replaced_atom_for_that_heat_from_its_element_eV": -1.2, "heat_of_solution_at_saturation_eV": 0.12, "change_of_volume_Å3_per_solute_atom": -6.9}, "ground_state": {"method": "r²SCAN", "program": "dft", "energy_above_hull_meV_per_atom": 0, "magnetic_order": "ferromagnetic"}, "notes_on_the_results": {"notes": ["Its heat of solution on Ru is −6.74 eV, counted from fcc Al (space group Fm-3m), so dissolving it gives off heat. That is for the growth of the host that favours the solute most, with a chemical potential, counted from the element at 0 K, of −1.20 eV for Ru, in equilibrium with solid Sr₅Ru₄O₁₅ (structure by analogy). The heat would be −2.72 eV on Sr and 3.10 eV on O, in the growth that favours each. So those differences needn't be site preferences. The Al prefers the site of Ru to that of Sr by 4.02 eV where the host is grown poorest in Ru or Sr, and the site of Ru to that of Sr by 3.92 eV where it is poorest in O. At saturation the heat on Ru is 0.12 eV, with chemical potentials, counted from the elements at 0 K, of −5.66 eV for Al and 0.00 eV for Ru, in equilibrium with solid Sr₂AlRuO₆ from Alexandria. That heat depends on how stable solid Sr₂AlRuO₆ really is, for which only a predicted structure was used. The higher the heat at saturation, the less dissolves.", "With the Al on Ru, relaxing moves the nearest atoms: 6 O by 0.05 Å inwards. The Al stays on the site, and as nearest neighbours has 6 O at 1.94 Å. By the cell's stress and the host's bulk modulus, each atom of Al would shrink the crystal by 6.9 Å³, or 57% of a mean atom's volume. For the fixed cell's strain, 0.03 eV has been taken off its energy there. The Al has next to no moment. It changes the crystal's net moment by −1.00 μB.", "On Sr the Al would change the volume by −8.1 Å³, ends 0.77 Å off the site, and has 6 O at 1.95 to 2.11 Å. On O it would change the volume by +13.8 Å³, ends 1.31 Å off the site, and has 3 O at 1.81 to 1.90 Å.", "No site between the atoms was calculated. Each cell was relaxed again after the Al had been pushed 0.3 Å off its place, so that no symmetry could hold it. That lowered the cell's energy by 0.82 eV for the lone Al on Sr and 2.33 eV for the lone Al on O, and the results above are for those forms. A lower form may still have been missed. Zero-point motion and the entropy of vibrations are left out.", "The remaining notes are on the crystal's structure and ground state.", "The Ru ions lie on a symmetry axis and, by a rough count from the net moment, may have their d level partly filled, and no run started from a Jahn–Teller distortion that alternates from ion to ion. So r²SCAN could have missed a gap that needs such a distortion, or an order of the orbitals or charges.", "The ground state leaves out spin–orbit coupling, which is strong on Ru, and can change or remove the moments, and with them the order and any gap."]}, "run_times": {"this_property": ["Choice of a supercell: 2 s on 16 vCPUs (AMD EPYC).", "r²SCAN single point, 8 runs (spin-polarised): from 17 s (10 atoms, 1,296 k-points) to 11 min (60 atoms, 6×6×6 k-mesh) on 16 vCPUs, summing to 32 min.", "r²SCAN relaxation in a fixed cell, 11 runs (60 atoms, 3×3×3 k-mesh, spin-polarised): from 36 s (4 steps) to 7.7 min (23 steps) on 16 vCPUs, summing to 23 min.", "Together these used 15 vCPU-hours.", "Its runs, timed or not, include those on the perfect crystal, but not any shared ones behind its elements' energies and its competing phases."]}}